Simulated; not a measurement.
{"formula": "C14H18ClNO3", "space_group": "P-1", "property": "effective masses", "method": {"name": "r²SCAN+rVV10 without spin–orbit coupling or phonons, as the bare bands' conductivity masses, averaged over each edge's carriers at 300 K", "program": "The DFT code and BoltzTraP2 26.3.1"}, "notes": ["A carrier's mass is the harmonic mean over directions.", "The distance to the next band is the least at one k-point, among the states within 0.1 eV of the edge.", "A density-of-states mass gives the effective density of states at 300 K, and can lie under the conductivity mass where a band isn't parabolic.", "Values are capped at 50 mₑ. A heavier mass is only rough, and the interpolation's noise can make it far too light.", "Coordinates of k are in the reciprocal axes of the conventional cell.", "The remaining notes are on the crystal's structure and ground state.", "In a crystal of molecules, the gap in r²SCAN+rVV10 was typically 35 to 45% narrower than by G₀W₀ in our tests."], "structure": {"cell": {"a": 6.687, "b": 9.869, "c": 11.063, "alpha": 86.61, "beta": 78.77, "gamma": 73.64}, "sites": [["C", "2i", 0.0109, 0.3218, 0.0458], ["C", "2i", 0.0426, 0.3683, 0.1542], ["C", "2i", 0.0678, 0.1291, 0.5555], ["C", "2i", 0.0697, 0.2768, 0.5764], ["C", "2i", 0.1152, 0.1845, 0.0067], ["C", "2i", 0.1807, 0.2793, 0.2251], ["C", "2i", 0.2495, 0.0941, 0.0757], ["C", "2i", 0.2818, 0.3127, 0.5352], ["C", "2i", 0.2843, 0.1408, 0.1837], ["C", "2i", 0.3713, 0.2656, 0.4008], ["C", "2i", 0.4298, 0.2399, 0.6212], ["C", "2i", 0.4251, 0.6935, 0.6517], ["C", "2i", 0.4564, 0.7403, 0.1938], ["C", "2i", 0.4747, 0.628, 0.1032], ["H", "2i", 0.0417, 0.5252, 0.8137], ["H", "2i", 0.077, 0.8911, 0.3928], ["H", "2i", 0.0932, 0.608, 1.0088], ["H", "2i", 0.0716, 0.1173, 0.4573], ["H", "2i", 0.1449, 0.4365, 0.344], ["H", "2i", 0.2094, 0.0518, 0.5768], ["H", "2i", 0.2495, 0.4271, 0.543], ["H", "2i", 0.2932, 0.7851, 0.2394], ["H", "2i", 0.3269, -0.013, 0.0445], ["H", "2i", 0.3, 0.7428, 0.5996], ["H", "2i", 0.3898, 0.0679, 0.236], ["H", "2i", 0.3597, 0.4217, 0.9361], ["H", "2i", 0.3676, 0.7284, 0.7473], ["H", "2i", 0.4034, 0.1509, 0.399], ["H", "2i", 0.395, 0.6766, 0.0278], ["H", "2i", 0.4009, 0.5473, 0.1466], ["H", "2i", 0.4533, 0.579, 0.6501], ["H", "2i", 0.5215, 0.8249, 0.151], ["O", "2i", 0.089, 0.6338, 0.3773], ["O", "2i", 0.4197, 0.3245, 0.7129], ["O", "2i", 0.4613, 0.8815, 0.39], ["N", "2i", 0.2, 0.3298, 0.3342], ["Cl", "2i", 0.0813, 0.1247, 0.8688]], "relaxed_in": "r²SCAN+rVV10", "starting_structure": "a measured one from the Crystallography Open Database"}, "values": {"electron_mass_mₑ": 11, "electron_masses_by_direction_mₑ": {"at 4° from b": 6.5, "at 8° from c": 9.8, "normal to the bc plane": "over 50"}, "electron_density_of_states_mass_mₑ": 9.2, "effective_density_of_conduction_states_at_300_K_per_cm3": 7e+20, "conduction_bottom_at": "zone-boundary point k = (0, 0.5, 0)", "distance_to_the_next_conduction_band_eV": 0.01, "hole_mass_mₑ": 19, "hole_masses_by_direction_mₑ": {"at 4° from a": 7.8, "at 4° from the normal to the ab plane": 34, "normal to the ac plane": "over 50"}, "hole_density_of_states_mass_mₑ": 9.4, "effective_density_of_valence_states_at_300_K_per_cm3": 7.2e+20, "valence_top_at": "zone-boundary point k = (0.5, 0, 0.5)", "distance_to_the_next_valence_band_eV": 0.05}, "ground_state": {"method": "r²SCAN+rVV10", "program": "dft", "energy_above_hull_meV_per_atom": 195, "magnetic_order": "none"}, "notes_on_the_results": {"notes": ["Electrons, whose edge lies at the zone-boundary point k = (0, 0.5, 0): 6.50 mₑ at 4° from b, 9.78 at 8° from c and 110 normal to the bc plane, with a harmonic mean of 11.3. Their density-of-states mass, with all bands and valleys, is 9.24 mₑ. At the edge's own wavevector, the next band lies 0.17 eV higher. Among the states within 0.1 eV of the edge, that vertical distance falls to about 0.01 eV.", "Holes, whose edge lies at the zone-boundary point k = (0.5, 0, 0.5): 7.81 mₑ at 4° from a, 33.8 at 4° from the normal to the ab plane and 410 normal to the ac plane, with a harmonic mean of 18.7. Their density-of-states mass, with all bands and valleys, is 9.37 mₑ. At the edge's own wavevector, the next band lies 0.11 eV lower. Among the states within 0.1 eV of the edge, that vertical distance falls to about 0.05 eV.", "The remaining notes are on the crystal's structure and ground state.", "Its volume ends 9% smaller than in the measured structure from which it began. The calculation leaves out thermal and zero-point expansion."], "on_the_method": {"known_error": "We have no test on crystals of molecules or on bands as narrow as its electrons' and holes', whose masses depend strongly on the functional, and whose real carriers often hop as small polarons."}}, "run_times": {"this_property": ["r²SCAN+rVV10 single point with band energies, 4 runs (74 atoms, 16 k-points): from 25 s (bands at 46 k-points) to 1.8 min (bands at 320 k-points) on 16 vCPUs (Intel Xeon), summing to 4.4 min.", "BoltzTraP2, band interpolation and Boltzmann transport (74 atoms, 4 bands, 248 irreducible k-points): 2 s on 4 vCPUs (AMD EPYC).", "Together these used 71 vCPU-minutes."]}}